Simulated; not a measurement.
{"formula": "SbAs3Se6", "space_group": "P2_1/m", "property": "point defect", "of": {"defect": "As on Sb's site"}, "method": {"name": "r²SCAN+rVV10 supercell at one k-point, searched from several starting structures in PBEsol, corrected for its size, and set against HSE06's band edges", "program": "VASP 6.6.1, with our DFT code for the band edges and the permittivity, and pydefect 0.10.1 for the correction", "known_error": "This sort of defect wasn't checked systematically, but donors' levels deeper than 0.1 eV were 0.4 eV from measured ones on average, and anion vacancies' 0.6 eV; formation energies were 0.5 eV off for Schottky and Frenkel pairs, nearly all in halides, and a like calculation of neutral oxygen vacancies was 0.8 eV off."}, "notes": ["Charges from +2 to −2 were calculated, in a supercell of 60 atoms whose images lie 11.4 Å apart. There, at one mean-value k-point, away from Γ, VASP relaxed 14 defect structures with PBEsol, and then, with r²SCAN+rVV10, the best at each charge that the defect held. A relaxation stops, often at its first step in the second functional, once it is predicted to gain under 4 meV more in the first or 8 meV in the second, and that gain is counted. One that runs out of steps may have up to 50 meV left. The size correction (after Kumagai and Oba) uses a static permittivity of 16 to 118 by axis.", "The remaining notes are on the crystal's structure and ground state.", "Without spin–orbit coupling, a narrow gap in r²SCAN+rVV10 of a compound of Sb, Te, Hg or Tl can be too wide as well as too narrow."], "caution": "Some of these results are doubtful; see the notes after them.", "values": {"host_band_gap_eV": 0.94, "stable_charges": [0, -2], "further_charges_may_be_stable": true, "transition_levels": [{"charges": "0/-2", "above_valence_band_eV": 0.88, "below_conduction_band_eV": 0.07}], "formation_energy_with_fermi_level_at_valence_band_top_eV": {"0": 0.03, "-2": 1.78}, "formation_energy_with_fermi_level_in_mid_gap_eV": 0.03, "growth_for_these_energies": {"favours_the_defect": "most", "chemical_potentials_from_elements_at_0_K_eV": {"As": -0.34, "Sb": -0.72}, "in_equilibrium_with": ["the phases into which the crystal would decompose, in its place", "solid As₂Se₃ from the Materials Project"]}}, "structure": {"cell": {"a": 11.642, "b": 3.809, "c": 12.126, "beta": 107.32}, "sites": [["Sb", "2e", 0.1679, 0.25, 0.4781], ["As", "2e", 0.3645, 0.25, 0.947], ["As", "2e", 0.5882, 0.25, 0.6299], ["As", "2e", 0.9143, 0.25, 0.1488], ["Se", "2e", 0.14, 0.25, 0.9928], ["Se", "2e", 0.2532, 0.25, 0.2959], ["Se", "2e", 0.5602, 0.25, 0.8944], ["Se", "2e", 0.6041, 0.25, 0.437], ["Se", "2e", 0.7385, 0.25, 0.2149], ["Se", "2e", 0.984, 0.25, 0.6312]], "relaxed_in": "r²SCAN+rVV10", "starting_structure": "a calculated one from the Alexandria database"}, "ground_state": {"method": "r²SCAN+rVV10", "program": "our DFT code", "energy_above_hull_meV_per_atom": 27, "magnetic_order": "none"}, "notes_on_the_results": {"notes": ["Aligned by the mean electrostatic potential, HSE06's valence-band top lies 0.15 eV below r²SCAN+rVV10's, and its conduction-band bottom 0.18 eV above r²SCAN+rVV10's, whose gap is 0.62 eV with the supercell's settings. These values leave out spin–orbit coupling, which narrows the ground state's gap by 0.02 eV. Unless it is said below, a deep level stays put while those edges move, so its depth changes by that edge's shift.", "The level (0/−2) is where those two charges cross, but the charge −1 may be stable between them, since its hole might trap itself in so polar a crystal, and no distortion that would trap it was calculated. The charge of 0 may not be stable at all, since the state at a charge of −1 may lie lower.", "At a charge of 0, it has 6 Se at 2.45 to 3.34 Å, where Sb had 6 Se at 2.67 to 3.22 Å, and lies 0.3 Å off the site. At a charge of −2, it has 4 Se at 2.45 to 3.29 Å and 1 Sb at 2.76 Å, where Sb had 6 Se at 2.67 to 3.22 Å (of which 2 Se are now 3.23 to 3.64 Å away), and lies 0.6 Å off the site.", "These energies put the crystal 27 meV per atom above its competing phases of other formulas, which is within the functional's error, so it is taken as level with them, which narrows the chemical potentials' range or fixes them.", "These further numbers aren't settled. With a calculated band mass of 0.56 free-electron masses, a hydrogen-like model would bind the hole at a charge of −1 by roughly 0.011 eV.", "With the Fermi level less than 0.05 eV below the conduction-band bottom its energy is below zero, so it would form until it had pushed the Fermi level back.", "The level (0/−2) lies inside r²SCAN's own conduction band, and would leave the gap if it moved with that edge to HSE06's. The level (0/−2) lies so near the conduction-band bottom that the charge −2 may not be stable. An electron that might trap itself beside it wasn't sought. Only the nearest neighbours are listed, so longer bonds may be left out."]}, "run_times": {"this_property": ["Our DFT code, r²SCAN single point (20 atoms, 18 k-points): 13 s on 4 vCPUs (AMD EPYC).", "Our DFT code, r²SCAN single point (20 atoms, 72 k-points): 13 s on 16 vCPUs (AMD EPYC).", "Our DFT code, r²SCAN single point with band energies, 3 runs (20 atoms, 48 k-points): from 11 s (bands at 24 k-points) to 31 s (bands at 92 k-points) on 16 vCPUs (AMD EPYC), summing to 55 s.", "Our DFT code, r²SCAN single point with band energies (20 atoms, 42 k-points, bands at 4 k-points): 30 s on 4 vCPUs (AMD EPYC).", "Our DFT code, HSE06 single point with band energies (20 atoms, 36 k-points, bands at 5 k-points): 81 min on 32 vCPUs (AMD EPYC).", "Our DFT code, r²SCAN DFPT Γ-point phonons, permittivity and Born charges with their ground state (20 atoms, 72 k-points, further k-points of its own for the field's response): 9.3 min on 16 vCPUs (AMD EPYC).", "Our DFT code, r²SCAN DFPT Γ-point phonons with their ground state (20 atoms, 320 k-points): 11 min on 16 vCPUs (AMD EPYC).", "pydefect, finite-size charge corrections, 14 runs: 2 to 4 s each on 4 vCPUs, summing to 35 s.", "Its runs, timed or not, include those on the perfect crystal, and any on an element, but not those behind its hull of competing phases."]}}